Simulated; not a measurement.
{"formula": "Ti2Fe3Sb2", "space_group": "R3m", "property": "Mössbauer parameters", "of": {"nucleus": "121Sb"}, "method": {"name": "r²SCAN", "program": "dft", "known_error": "In our tests its isomer shifts missed 16 measured ones by 0.5 mm/s on average, and its quadrupole couplings missed 83 measured ones of various elements, three of them Sb's, by 10% in the median."}, "notes": ["The parameters are for atoms at rest. Velocities are for the γ ray of 37.13 keV. The coupling is eQVzz, for the ground level's tabulated quadrupole moment Q of −543 mb (Stone, IAEA, INDC(NDS)-0833, 2021). A site's number counts its element's sites in the structure's order.", "The hyperfine field rests on the calculated magnetic order, leaves out its orbital and dipolar parts, and isn't given as a value. At Sb in Pd₂MnSb it was 15% too large (Phys. Rev. C 13, OSTI 7362589).", "The isomer shift is against InSb, from the density at the nucleus by a straight line that is fitted to the measured shifts of 16 sites. In our tests that line put InSb itself at +0.47 mm/s, and not at zero. How well it ranks similar crystals hasn't been tested.", "Spin–orbit coupling is left out, which can move the gradients at and beside Sb. In our tests it moved some heavy elements' by next to nothing, and Bi's in Bi₂Se₃ by over half.", "The gradients are those of the magnetic state, whose order, uneven filling of the orbitals or slight distortion can give a site a gradient or an asymmetry that the structure's symmetry forbids.", "The remaining notes are on the crystal's structure and ground state.", "r²SCAN puts the magnetic metals Cr, Fe and Co too low in energy beside many of their compounds, so one that has been made can seem unstable, most of all where that element is among its competing phases.", "r²SCAN can give a metal moments that are too large, or that the real one lacks, and can choose the wrong order."], "caution": "The crystal's structure or ground state is in some doubt; see the notes after the results.", "structure": {"cell": {"a": 4.235, "c": 20.608}, "sites": [["Ti", "3a", 0, 0, 0], ["Ti", "3a", 0, 0, 0.4946], ["Fe", "3a", 0, 0, 0.1247], ["Fe", "3a", 0, 0, 0.6206], ["Fe", "3a", 0, 0, 0.8735], ["Sb", "3a", 0, 0, 0.2512], ["Sb", "3a", 0, 0, 0.7451]], "relaxed_in": "r²SCAN", "starting_structure": "a calculated one from the Open Quantum Materials Database"}, "values": {"sites": {"Sb1": {"isomer_shift_mm_per_s": 3.84, "quadrupole_coupling_mm_per_s": -1.45, "Vzz_1e21_V_per_m2": 3.31, "asymmetry": 0.13, "Vzz_axis": "towards a neighbouring Fe", "contact_hyperfine_field_T": null}, "Sb2": {"isomer_shift_mm_per_s": 3.18, "quadrupole_coupling_mm_per_s": 0.48, "Vzz_1e21_V_per_m2": -1.1, "asymmetry": 0.06, "Vzz_axis": "along c (towards a neighbouring Fe)", "contact_hyperfine_field_T": null}}, "mean_isomer_shift_mm_per_s": 3.51}, "ground_state": {"method": "r²SCAN", "program": "dft", "energy_above_hull_meV_per_atom": 101, "magnetic_order": "antiferromagnetic"}, "notes_on_the_results": {"notes": ["At Sb1 the calculation gives a contact hyperfine field of size 1.7 T.", "At Sb2 the calculation gives a contact hyperfine field of size 1.8 T.", "By Löwdin's projections, Sb1's valence shell holds 1.48 s and 3.77 p electrons, of which the p orbital along the axis of Vzz holds 1.25 electrons, and the two across it 1.26 each on average; Sb2's valence shell holds 1.52 s and 3.82 p electrons, of which the p orbital along the axis of Vzz holds 1.27 electrons, and the two across it 1.28 each on average. These counts move charge from anions to cations, so they compare only between sites with like neighbours, and to about 0.03 electron. In our tests an imbalance of under 0.2 electron followed the gradient poorly. In a few test crystals an s electron was worth about −19 mm/s of shift, and a p electron +1.", "The remaining notes are on the crystal's structure and ground state.", "In its magnetic order, a distortion strains the crystal by up to 0.5% and shifts atoms by up to 0.02 Å, which is averaged out in the structure that is given.", "The ground state's bands, in r²SCAN, touch or overlap only slightly, and that functional can close a real gap."]}, "run_times": {"this_property": ["r²SCAN single point with electric field gradients, 2 runs (14 atoms, spin-polarised): 1.8 min (420 k-points) and 3.2 min (864 k-points) on 16 vCPUs (AMD EPYC).", "r²SCAN single point (14 atoms, 420 k-points, spin-polarised): 1.8 min on 16 vCPUs (AMD EPYC).", "Together these used 1.8 vCPU-hours."]}}